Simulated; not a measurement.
{"formula": "K2TlCrCl8", "space_group": "P2/m", "property": "magnetic ground state among collinear orders", "method": {"name": "r²SCAN+U+rVV10 (U = 1 eV on Cr)", "program": "dft", "known_error": "On oxides and halides with a U in our tests, it told rightly whether a magnet has a net moment or is an antiferromagnet in 158 of 184, missed measured ordered moments by 0.3 μB on average, and gave an order to 10 of 11 that really have none. Its competing phases and elements may have used any of our builds. Put on one zero, their energies agreed within 0.13 meV per atom in nine of ten, but about one magnetic run in fifty ended in another state."}, "notes": ["The moments are spins alone, and a site's is that within a sphere whose radius is about 0.4 of its atom's shortest bond.", "The values with spin–orbit coupling rest on a further run, with no atom moved and the spins started along c. All the others leave it out.", "In our tests on five chlorides and bromides, the gap in r²SCAN with a U was up to 1.5 eV too narrow."], "caution": "Some of these results are doubtful; see the notes after them.", "values": {"magnetic_order": "ferromagnetic", "kind_of_order_is_decided_in_this_method": false, "net_moment_μB_per_formula_unit": 3.0, "magnetisation_T": 0.11, "site_moments_μB": {"Cr": 2.71}, "with_spin_orbit": {"sizes_of_spin_moments_μB": {"Cr": 2.71}, "net_spin_moment_μB_per_formula_unit": 3.0}, "without_it_on_the_same_k_points": {"sizes_of_spin_moments_μB": {"Cr": 2.71}, "net_spin_moment_μB_per_formula_unit": 3.0}, "list_of_orders": [{"order": "spins opposed in none of the Cr–Cr pairs at 6.17 Å, all at 6.94 Å and none at 7.73 Å", "energy_meV_per_magnetic_atom": -0.1}, {"order": "spins opposed in all of the Cr–Cr pairs at 6.17 Å, all at 6.94 Å and none at 7.73 Å", "energy_meV_per_magnetic_atom": 0.0}, {"order": "parallel spins", "energy_meV_per_magnetic_atom": 0}, {"order": "spins opposed in none of the Cr–Cr pairs at 6.17 Å, all at 6.94 Å and all at 7.73 Å", "energy_meV_per_magnetic_atom": 0.0}]}, "structure": {"cell": {"a": 6.168, "b": 7.733, "c": 6.938, "beta": 90.97}, "sites": [["K", "2i", 0, 0.2639, 0], ["Tl", "1g", 0.5, 0, 0.5], ["Cr", "1h", 0.5, 0.5, 0.5], ["Cl", "2m", 0.2999, 0, 0.189], ["Cl", "2n", 0.3139, 0.5, 0.2069], ["Cl", "4o", 0.2655, 0.2773, 0.6167]], "relaxed_in": "r²SCAN+U+rVV10 (U = 1 eV on Cr)", "starting_structure": "a calculated one from the Alexandria database"}, "ground_state": {"method": "r²SCAN+U+rVV10", "program": "dft", "energy_above_hull_meV_per_atom": 78}, "notes_on_the_results": {"notes": ["By their coarse meshes of k-points, the list's energies can be several meV off.", "The lowest orders that were compared lie within 1 meV per magnetic atom of each other, so in this method the crystal would order only below about 10 K, if at all, unless other pairs of spins couple more strongly.", "The magnetic order is undecided, since the lowest states are too close to rank with confidence. One of them has opposed spins and no net moment, and the values are for another.", "No state is clearly lower than this one, of those found from nine collinear starts. The list's distances and energies, per Cr, are from rougher runs with fewer k-points, on the structure relaxed from parallel spins. With the full k-points, and relaxed only where that promised a gain, the best other state lies 0.1 meV per Cr lower. That is so slight that parallel spins are shown by convention. The gap depends on the order: in r²SCAN+U+rVV10 and on the same k-points, another state, with opposed spins and no net moment, has a gap that is 0.17 eV wider. In the rougher runs, an opposed order at 0.0 meV per Cr has a gap in r²SCAN+U+rVV10 that is 0.24 eV wider than parallel spins'. The list leaves out further states, from +0.1 up."]}}